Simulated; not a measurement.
{"formula": "BeSb2F12", "space_group": "P1", "property": "band gap", "method": {"name": "HSE06, without phonons or spin–orbit coupling, but for the values that name the coupling", "program": "dft"}, "notes": ["HSE06's band edges were sought on its k-mesh, at points where the ground state's bands lie at or near their edges, and where its own levels pointed to a narrower gap. So a place that symmetry doesn't fix is usually taken from those bands, and is only rough.", "The change that spin–orbit coupling makes to the gap is from HSE06 made self-consistent with it.", "Coordinates of k are in the reciprocal axes of the conventional cell."], "structure": {"cell": {"a": 4.866, "b": 4.816, "c": 8.459, "alpha": 74.2, "beta": 83.88, "gamma": 79.77}, "sites": [["Be", "1a", 0, 0, 0], ["Sb", "1a", 0.0367, 0.3483, 0.2819], ["Sb", "1a", 0.5714, 0.8674, 0.7545], ["F", "1a", 0.1362, 0.7248, 0.1306], ["F", "1a", 0.1566, 0.4326, 0.4611], ["F", "1a", 0.2109, 0.0624, 0.8441], ["F", "1a", 0.388, 0.1717, 0.2199], ["F", "1a", 0.4088, 0.8413, 0.5725], ["F", "1a", 0.4577, 0.5321, 0.896], ["F", "1a", 0.656, 0.2387, 0.6533], ["F", "1a", 0.6831, 0.5694, 0.2825], ["F", "1a", 0.7206, 0.9333, 0.9537], ["F", "1a", 0.9101, -0.0005, 0.3907], ["F", "1a", 0.9388, 0.273, 0.0709], ["F", "1a", 0.9299, 0.6699, 0.7257]], "relaxed_in": "r²SCAN+rVV10", "starting_structure": "a guess, made by putting other elements into another crystal's structure, and relaxing or resizing it with learned potentials"}, "values": {"band_gap_eV": 6.99, "gap_type": "indirect", "valence_top_at": "near k = (0.3, −0.36, 0)", "conduction_bottom_at": "Γ", "least_direct_gap_eV": 7.05, "least_direct_gap_at": "Γ", "band_gap_with_spin_orbit_eV": 6.99, "least_direct_gap_with_spin_orbit_eV": 7.05}, "ground_state": {"method": "r²SCAN+rVV10", "program": "dft", "energy_above_hull_meV_per_atom": 0, "band_gap_eV": 5.44, "band_gap_with_spin_orbit_eV": 5.44, "magnetic_order": "none"}, "notes_on_the_results": {"on_the_method": {"known_error": "In our tests on 19 halides to which it gave over 6 eV, HSE06 was 2 eV narrower than the measured gap on average."}}, "run_times": {"this_property": ["HSE06 single point with band energies, 2 runs (15 atoms): 17 s (24 k-points, bands at 1 k-point) and 26 s (32 k-points, bands at 5 k-points) on 16 vCPUs (Intel Xeon).", "HSE06+SOC single point with band energies (15 atoms, 24 k-points, bands at 1 k-point): 2.8 min on 16 vCPUs (Intel Xeon).", "Together these used 57 vCPU-minutes."]}}